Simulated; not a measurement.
{"formula": "Ti9C4O2", "space_group": "P-3c1", "property": "magnetic ground state among collinear orders", "method": {"name": "r²SCAN", "program": "dft", "known_error": "On metals with no moment on V to Ni or in an f shell in our tests, it told rightly whether a magnet has a net moment or is an antiferromagnet in 4 of 7, gave moments to 7 of 18 that have no magnetic order, and made weak magnets' moments several times too large. Its competing phases and elements may have used any of our builds. Put on one zero, their energies agreed within 0.13 meV per atom in nine of ten, but about one magnetic run in fifty ended in another state."}, "notes": ["The moments are spins alone, and a site's is that within a sphere whose radius is about 0.4 of its atom's shortest bond.", "A label such as Ti1 counts that element's sites, in the structure's order."], "caution": "Some of these results are doubtful; see the notes after them.", "structure": {"cell": {"a": 5.249, "c": 14.631}, "sites": [["Ti", "6f", 0.3246, 0, 0.25], ["Ti", "12g", 0.0118, 0.3434, 0.5821], ["C", "4d", "1/3", "2/3", 0.1746], ["C", "4d", "1/3", "2/3", 0.4928], ["O", "4c", 0, 0, 0.1623]], "relaxed_in": "r²SCAN", "starting_structure": "a calculated one from the Alexandria database"}, "values": {"magnetic_order": "ferromagnetic", "kind_of_order_is_decided_in_this_method": false, "net_moment_μB_per_formula_unit": 0.77, "magnetisation_T": 0.052, "site_moments_μB": {"Ti1": 0.09}, "spin_polarisation_at_fermi_level_percent": -16, "list_of_orders": [{"order": "parallel spins", "energy_meV_per_magnetic_atom": 0}, {"order": "no moments", "energy_meV_per_magnetic_atom": 0.5}]}, "ground_state": {"method": "r²SCAN", "program": "dft", "energy_above_hull_meV_per_atom": 91}, "notes_on_the_results": {"notes": ["By their coarse meshes of k-points, the list's energies can be several meV off.", "The polarisation is averaged over about 0.1 eV, and is negative since it favours the minority spin.", "The magnetic order is undecided, since the lowest states are too close to rank with confidence. One of them has no moments, and the values are for another. DFT often gives a metal weak moments that the real one lacks, so this one's may not be real.", "This is the lowest state found from seven collinear starts. The list's distances and energies, per magnetic atom, are from rougher runs with fewer k-points, on the structure relaxed from parallel spins. With the full k-points, and relaxed only where that promised a gain, the best other state lies 0.9 meV per magnetic atom higher. The atoms that count as magnetic here are 1/3 of the Ti."]}}